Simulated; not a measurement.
{"formula": "AgInSe2", "space_group": "R3m", "property": "electric field gradients and quadrupole couplings", "method": {"name": "r²SCAN+rVV10", "program": "dft", "known_error": "In our tests on 74 crystals, 83 quadrupole couplings of various elements lay typically 10% from the measured ones, and within 25% four times in five, though small ones can be far off."}, "notes": ["The gradients are for atoms at rest. Vzz is the tensor's principal value of largest size. A coupling is the size of eQVzz/h, for the isotope's tabulated quadrupole moment Q (Stone, IAEA, INDC(NDS)-0833, 2021). A site's number counts its element's sites in the structure's order.", "Spin–orbit coupling is left out, which can move the gradients at and beside In. In our tests it moved some heavy elements' by next to nothing, and Bi's in Bi₂Se₃ by over half.", "The remaining notes are on the crystal's structure and ground state.", "r²SCAN+rVV10 puts Cu's and Ag's filled d levels too high, so such a compound's gap is typically 0.6 to 1.1 eV too narrow, and can close."], "caution": "Some of these results are doubtful; see the notes after them.", "structure": {"cell": {"a": 4.316, "c": 20.672}, "sites": [["Ag", "3a", 0, 0, 0], ["In", "3a", 0, 0, 0.4814], ["Se", "3a", 0, 0, 0.36], ["Se", "3a", 0, 0, 0.8666]], "relaxed_in": "r²SCAN+rVV10", "starting_structure": "a calculated one from the Alexandria database"}, "values": {"sites": {"Ag": {"Vzz_1e21_V_per_m2": 10.4, "asymmetry": 0.0}, "In": {"Vzz_1e21_V_per_m2": -10.7, "asymmetry": 0.0, "Vzz_axis": "along c (towards a neighbouring Se)", "isotope": "115In", "quadrupole_coupling_size_MHz": 200, "highest_NQR_line_MHz": 33.3}, "Se1": {"Vzz_1e21_V_per_m2": 21.0, "asymmetry": 0.0}, "Se2": {"Vzz_1e21_V_per_m2": -14.8, "asymmetry": 0.0}}}, "ground_state": {"method": "r²SCAN+rVV10", "program": "dft", "energy_above_hull_meV_per_atom": 84, "magnetic_order": "none"}, "notes_on_the_results": {"notes": ["By Löwdin's projections, In's p orbital along the axis of Vzz holds 0.53 electrons, and the two across it 0.50 each on average. These counts move charge from anions to cations, so they compare only between sites with like neighbours, and to about 0.03 electron. In our tests an imbalance of under 0.2 electron followed the gradient poorly.", "At Ag, Se1 and Se2, a coarser mesh of k-points may change the gradient by up to a quarter, or by 0.04 × 10²¹ V/m² where it is small.", "The remaining notes are on the crystal's structure and ground state.", "The crystal lies 84 meV per atom above another structure of this formula, a measured one (COD 1509409) in space group I-42d."]}, "run_times": {"this_property": ["r²SCAN+rVV10 single point with electric field gradients, 2 runs (4 atoms): 14 s (4,000 k-points) and 26 s (8,788 k-points) on 16 vCPUs (AMD EPYC).", "r²SCAN+rVV10 single point (4 atoms, 2,048 k-points): 29 s on 4 vCPUs (AMD EPYC).", "Together these used 13 vCPU-minutes."]}}